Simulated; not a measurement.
{"formula": "Sc3AlN", "space_group": "Cmmm", "property": "Bader charges", "method": {"name": "r²SCAN, with Bader's analysis of the density", "program": "our DFT code", "known_error": "In our tests on over 100 crystals, our DFT code's and VASP's mean charges of an element differed by 0.01 e in the median, and by about 0.3 e at most, in perchlorates, where our DFT code's match a calculation with all the electrons."}, "notes": ["Sites are numbered by element in the order of the structure's list, and are given only where an element's atoms differ by 0.05 e or more.", "A Bader charge is not an oxidation state: in a salt it's usually smaller, and in an alloy it also counts how the atoms share the space.", "Our own script averages the atoms' charges, and gives any maximum of the density on a bond between two like atoms of a non-metal or metalloid to those atoms.", "Electrons between the atoms, as in an electride, count as an atom's unless the density has a maximum there."], "values": {"mean_charges_e": {"Sc": 1.36, "Al": -1.99, "N": -2.07}, "charges_of_unlike_sites_e": {"Sc1": 1.45, "Sc2": 1.45, "Sc3": 1.17}, "mean_basin_volumes_Å3": {"Sc": 12.7, "Al": 33.9, "N": 14.4}}, "structure": {"cell": {"a": 6.243, "b": 12.619, "c": 4.387}, "sites": [["Sc", "4e", 0.25, 0.25, 0], ["Sc", "4g", 0.2404, 0, 0], ["Sc", "4j", 0, 0.134, 0.5], ["Al", "4j", 0, 0.3805, 0.5], ["N", "4i", 0, 0.1295, 0]], "relaxed_in": "r²SCAN", "starting_structure": "a calculated one from the Alexandria database"}, "ground_state": {"method": "r²SCAN", "program": "our DFT code", "energy_above_hull_meV_per_atom": 84, "magnetic_order": "none"}, "notes_on_the_results": {"notes": ["The remaining notes are on the crystal's structure and ground state.", "The crystal lies 84 meV per atom above another structure of this formula, one built by analogy with a form of Lu₃AlN, in space group Pm-3m."]}, "run_times": {"this_property": ["Our DFT code, r²SCAN single point with Bader charges (10 atoms, 504 k-points): 20 s on 4 vCPUs (AMD EPYC)."]}}